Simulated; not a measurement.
{"material": "amorphous C₅₉H₂₀Si₁₁O₁₀ at 2.711 g/cm³", "nominal_atomic_percent": {"C": 59.0, "H": 20.0, "O": 10.0, "Si": 11.0}, "how_its_cells_were_made": "Learned potentials (NEPs) cooled 6 melts of about 118 atoms (starting temperature 4000 K) at 35 to 140 K/ps, at the stated density. Of several coolings of each, the amorphous one of lowest energy was annealed by the learned potential PET-MAD. The amorphous ones were 5 from NEP89. VASP, in r²SCAN+rVV10 without spin, then relaxed each glass's atoms at 0 K. Springs hindered gas molecules from forming while it was hot, and O from bonding to C or H. The density is an input. So fast a quench leaves far more dangling bonds than a real film has, and the composition may really crystallise or unmix.", "remarks": ["Some of these results are doubtful; see the notes after them."], "cells": 5, "density": {"method": "It's an input.", "g_per_cm3": 2.71}, "pressure": {"method": "The static pressure at that density, in r²SCAN+rVV10 by our DFT code.", "known_error": "It was within 1.5 GPa of VASP's in 19 films. It depends on the quench, and isn't a prediction of a deposited film's stress.", "caution": "Some of these results are doubtful; see the notes after them.", "gpa": 12.3, "notes_on_the_results": {"caution": ["At this density the quenched network is strongly compressed, so the values below aren't those of a film that is free of stress."]}}, "thermal_conductivity": {"method": "Calculated by the harmonic theory of Allen and Feldman, in r²SCAN+rVV10 without spin, by our plane-wave PAW DFT code. That relaxed each cell's atoms again at its volume, to 0.003 eV/Å, and found its force constants by perturbation theory, at 500 eV and the k-point (¼, ¼, ¼). They were interpolated to 4×4×4 wavevectors. The long-ranged forces of the Born charges are left out in every cell, where the filled and empty levels at that k-point, which may be a defect's, lie within 0.5 eV, and the levels there are smeared by 0.05 eV. A mode's diffusivity sums its couplings to the others by the heat flux, and we gave that sum's delta function a Gaussian's standard deviation of 2.4 to 2.5 meV, which is four spacings of the lower half of the modes. The modes have Bose–Einstein statistics, and the structure is frozen at every temperature. Anharmonicity, the long free paths of sound waves, any electrons' heat and a film's interfaces are left out.", "known_error": "It failed its check, and can read far too low. For 17 films of silicon nitride, silicon and carbon at room temperature, it gave a median 0.7 of the measured value, and 0.4 to 1.0 for eight in ten. It told them apart no better than one constant does. Hydrogenated silicon came out at a third of the measured value, and a bulk diamond-like carbon at under a tenth. Three carbon films read 0.8 to 1.5 at room temperature, and 0.4 to 0.9 at 100 K.", "numerical_tests": "In tests on ten networks' cells, more k-points moved the value at 300 K by 1% or less, and the Born charges' forces by up to 3%. Twice the atoms raised silicon's by 11%. VASP's force constants, with our own sum, agreed within about 1% in one cell.", "cautions": ["Some of these results are doubtful; see the notes after them."], "at_300_k_w_per_m_k": 1.31, "its_standard_error_over_the_cells": 0.04, "by_cell_at_300_k_w_per_m_k": {"1": 1.33, "2": 1.24, "3": 1.41, "4": 1.33, "5": 1.21}, "thermal_diffusivity_at_300_k_mm2_per_s": 0.629, "by_temperature_w_per_m_k": {"100 K": 0.401, "150 K": 0.679, "200 K": 0.926, "250 K": 1.13, "300 K": 1.31, "400 K": 1.56, "500 K": 1.72, "600 K": 1.83}, "notes_on_the_results": {"cautions": ["In every cell, halving or doubling the Gaussian changes the value at 100 K by 14 to 17%."]}}, "minimum_thermal_conductivity": {"method": "Cahill and Pohl's formula, for comparison, with the speeds of sound from Voigt's averages of VASP's r²SCAN+rVV10 elastic constants. For those a learned potential proposed how the ions follow a strain.", "known_error": "For 17 films, the value at 300 K was a median 0.75 of the measured one, and 0.55 to 1.5 for eight in ten. It told them apart no better than one constant does.", "longitudinal_and_transverse_speeds_km_per_s": [11.2, 6.43], "at_300_k_w_per_m_k": 1.9, "at_high_temperature_w_per_m_k": 3.5}, "thermodynamics": {"method": "Our harmonic sums over the same r²SCAN+rVV10 modes of our DFT code, at constant volume.", "known_error": "They weren't checked against measurements. They leave out anharmonicity, expansion, the glass transition and the configurational entropy.", "heat_capacity_j_per_g_k": {"100 K": 0.154, "150 K": 0.303, "200 K": 0.461, "250 K": 0.617, "300 K": 0.766, "400 K": 1.03, "500 K": 1.23, "600 K": 1.39}, "vibrational_entropy_at_300_k_j_per_k_and_mole_of_atoms": 6.15, "zero_point_energy_mev_per_atom": 182.0}, "vibrations": {"method": "Our sums over the same harmonic r²SCAN+rVV10 modes and Allen–Feldman diffusivities of our DFT code, with the cells pooled. A participation ratio is 1 where all atoms share a mode's energy equally.", "known_error": "They weren't checked against measurements. In four cells of various glasses, VASP's wavenumbers agreed within about 5 cm⁻¹ (root mean square). So small a cell describes the lowest band poorly, and overstates a localised mode's participation ratio.", "columns": ["per cent of the modes", "their mean diffusivity in mm²/s", "per cent of the conductivity at 300 K", "their mean participation ratio at Γ"], "by_wavenumber_per_cm": {"0 to 200": [4.5, 1.204, 22.5, 0.22], "200 to 400": [13.4, 0.726, 35.4, 0.31], "400 to 600": [13.5, 0.61, 22.7, 0.39], "600 to 800": [14.4, 0.472, 12.6, 0.38], "800 to 1000": [12.9, 0.31, 4.6, 0.28], "1000 to 1200": [13.7, 0.191, 1.7, 0.22], "1200 to 1400": [12.6, 0.092, 0.4, 0.15], "1400 to 1600": [6.3, 0.067, 0.1, 0.09], "1600 to 1800": [2.1, 0.027, 0.0, 0.04], "1800 to 2000": [0.1, 0.0, 0.0, 0.01], "2200 to 2400": [0.1, 0.0, 0.0, 0.01], "2400 to 2600": [0.2, 0.0, 0.0, 0.01], "2800 to 3000": [0.7, 0.002, 0.0, 0.01], "3000 to 3200": [4.0, 0.001, 0.0, 0.01], "3200 to 3400": [1.6, 0.0, 0.0, 0.01], "3400 to 3600": [0.1, 0.0, 0.0, 0.01]}}, "notes_on_the_results": {"remarks": ["1 of the 6 melts ended with crystallites or stacked layers, and is left out."]}, "run_times": ["r²SCAN+rVV10 relaxation, perturbation theory and Allen–Feldman sums in our DFT code, 5 runs (113 to 120 atoms): 381 to 593 s each on 16 vCPUs (AMD EPYC)."]}